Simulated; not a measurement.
{"material": "Two layers of SnSe₂, antiparallel, under a vertical pressure of 2 GPa", "series": ["Two layers of SnSe₂, antiparallel: the vertical pressure changes"], "method": "Plane-wave PAW DFT in VASP, with static nuclei and a dipole correction, for a free-standing stack. It's relaxed in r²SCAN+rVV10 at 380 eV and 12×12 k-points, and again in each of rev-vdW-DF2, optB86b-vdW and LDA, on that method's own lattice. The lattice is the lone layer's. HSE06-D3(BJ) gives single points on the r²SCAN+rVV10 structures, at 350 eV and 9×9 k-points. Levels are generalised Kohn–Sham ones, on the mesh and the lines of symmetry, or for HSE06 on its mesh and at the main method's edges and valleys. Spin–orbit coupling is left out unless it's named, and starts with spin were tried in r²SCAN+rVV10. Each layer's type of structure is assumed, and it may never have been made in that form. The whole upper layer is shifted along the cell's long diagonal, and at each shift only its mean place in the plane is held. Each stacking keeps its symmetry, which in the hollows is threefold. Barriers and stresses are read from a Fourier series through those energies and slopes. The pressure is a constant force on the outermost atoms, whose work the energies include. Real bilayers switch by moving their walls, so the barrier gives no coercive field. The FFT grids are set by hand, so that compared runs share them, and VASP warns wherever one is under its accurate size.", "definitions": "In the eclipsed stacking the facing anions lie over each other, and the hollow ones are a third and two thirds of the cell's long diagonal from it. A stacking's letters are its planes' sites from the bottom, with capitals for the anions and a space between layers. Two layers are parallel if the sites run the same way from the first plane of each to its second. The binding energy is against the layers alone on the same lattice, per area of one interface, and a spacing is between the facing planes of atoms. The potential's step is the electrostatic potential in the vacuum above less that below, and so is positive where the dipole points up. An electron's vacuum level is that much higher below than above. The polarisation is the dipole per area, which is ε₀ times the step. The moved electrons are those that cross the middle of a gap as the layers are put together.", "known_errors": ["Against measurements, r²SCAN+rVV10's mean absolute error, as a share of their mean, is 16% for the steps of BN's and four dichalcogenides' parallel stacks of 2 to 6 layers (chiefly Wang et al., arXiv:2108.07659, and Cao et al., arXiv:2407.20303; 14 values, mostly too low; 18% in changes between like cases, with 13 of 16 the right way; mark met); 2.8% for a BN bilayer's steps up to 1.7 GPa (arXiv:2609.30491; 5 values, mostly too high; 13% in changes between like cases, with 10 of 10 the right way; mark met); 6% for the splittings at K between the layers of WSe₂ (2 values; 36% in changes between like cases, with 1 of 1 the right way; mark met); 7% for bilayers' shear modes (10 values, mostly too low; 29% in changes between like cases, with 4 of 4 the right way; mark met); 6% for their breathing modes (7 values, mostly too low; 48% in changes between like cases, with 5 of 5 the right way; mark met); 51% for a shear wall's width in WS₂ (Weston et al., arXiv:1911.12664, who don't define it; 1 value, too high; mark missed); 0.3% for hexagonal layers' lattice constants, against their bulk crystals' (11 values, mostly too high; 2.2% in changes between like cases, with 53 of 53 the right way; mark met); 1.6% for the distances between layers' middles, against their bulk crystals' (13 values, mostly too high; 3.4% in changes between like cases, with 67 of 67 the right way; mark met). The marks are our own, and were set beforehand.", "Barriers and binding energies weren't checked against measurements. In an early sample of these bilayers, the bridge's energy differs from the RPA's by 6% (40 cases, and 30% at worst) in r²SCAN+rVV10, and by 77% (40 cases, mostly above, and 124% at worst) in HSE06-D3(BJ). Neither the RPA nor HSE06-D3(BJ) has its own spacings, on which that energy depends steeply.", "The LDA has no long-range dispersion. Its binding energies in an early sample of bilayers differ from r²SCAN+rVV10's by 34% (144 cases, mostly below, and 50% at worst).", "In an early sample, Quantum ESPRESSO differs from VASP by 7% (47 cases, mostly below, and at worst −9.9 against +1.9 mV) in the step, and 11% (56 cases, mostly below, and 18% at worst) in the bridge's energy. Each such percentage is the sum of the differences' sizes over the sum of the values'. A later case can differ by more than the sample's worst.", "A Janus layer's own step differs between the codes through Quantum ESPRESSO's potentials, which were made for PBE. In one MoSSe layer its step is 11% under VASP's with PseudoDojo's and 5% over with SG15's, while harder potentials move VASP's by under 2%.", "Band edges and gaps weren't checked against measurements. These methods' gaps, HSE06's included, are usually under a free layer's quasiparticle gap."], "layers_from_the_bottom": [{"layer": "SnSe₂", "structure": "octahedral (T)", "r²SCAN+rVV10": {"own_lattice_constant_A": 3.816, "strain_percent": 0.0, "size_of_its_own_step_V": 0.0}}], "symmetry": "The two hollow stackings are each other's mirror images, with the same energy and opposite dipoles. So only the first is listed, and the bridge and the eclipsed stacking have no vertical dipole.", "lattice_constant_A": {"r²SCAN+rVV10": 3.816, "rev-vdW-DF2": 3.838, "optB86b-vdW": 3.831, "LDA": 3.771}, "stackings": {"first hollow": {"sites": "AbC AcB", "spacing_A": {"r²SCAN+rVV10": 2.805, "rev-vdW-DF2": 2.608, "optB86b-vdW": 2.62, "LDA": 2.496}, "potential's_step_mV": {"r²SCAN+rVV10": 33.7, "rev-vdW-DF2": 45.1, "optB86b-vdW": 43.8, "LDA": 53.1, "HSE06-D3(BJ)": 32.0}, "upward_force_left_on_the_upper_layer_eV_per_A_per_cell": {"HSE06-D3(BJ)": -0.152}, "electrons_moved_up_1e12_per_cm2": {"r²SCAN+rVV10": [-1.01]}, "rise_of_the_mean_potential_at_the_atoms_between_the_layers_mV": {"r²SCAN+rVV10": 36.4, "rev-vdW-DF2": 51.3, "rev-vdW-DF2 with spin–orbit coupling": 52.6, "optB86b-vdW": 50.0, "LDA": 61.0, "HSE06": 32.2}, "shear_mode_of_rigid_layers_per_cm": {"r²SCAN+rVV10": 22.9, "rev-vdW-DF2": 25.4, "optB86b-vdW": 25.3, "LDA": 27.6}, "breathing_mode_of_rigid_layers_per_cm": {"r²SCAN+rVV10": 37.4, "rev-vdW-DF2": 39.4, "optB86b-vdW": 39.2, "LDA": 43.3}, "gap_eV": {"r²SCAN+rVV10": 0.963, "rev-vdW-DF2": 0.532, "rev-vdW-DF2 with spin–orbit coupling": 0.5, "optB86b-vdW": 0.563, "LDA": 0.479, "HSE06": 1.315}, "valence_and_conduction_edges_against_the_vacuum_above_eV": {"r²SCAN+rVV10": [-6.276, -5.313], "rev-vdW-DF2": [-6.041, -5.51], "rev-vdW-DF2 with spin–orbit coupling": [-5.989, -5.49], "optB86b-vdW": [-6.012, -5.449], "LDA": [-5.949, -5.47], "HSE06": [-6.469, -5.154]}, "their_places": {"r²SCAN+rVV10": ["0.29 of the way from Γ to M, with 60% and 40% on the layers from the bottom", "M, with 33% and 67% on the layers from the bottom"], "rev-vdW-DF2 with spin–orbit coupling": ["0.39 of the way from Γ to K, with 51% and 49% on the layers from the bottom", "M, with 32% and 68% on the layers from the bottom"], "HSE06": ["0.29 of the way from Γ to M, with 58% and 42% on the layers from the bottom", "M, with 34% and 66% on the layers from the bottom"]}}, "bridge": {"sites": "midway between the hollows", "energy_over_the_first_hollow_meV_per_cell": {"r²SCAN+rVV10": 41.09, "LDA": 55.77, "HSE06-D3(BJ)": 54.8}, "spacing_A": {"r²SCAN+rVV10": 2.934, "LDA": 2.632}, "upward_force_left_on_the_upper_layer_eV_per_A_per_cell": {"HSE06-D3(BJ)": -0.139}}, "eclipsed": {"sites": "AbC CbA", "energy_over_the_first_hollow_meV_per_cell": {"r²SCAN+rVV10": 208.37, "optB86b-vdW": 245.49, "LDA": 260.99, "HSE06-D3(BJ)": 273.39}, "spacing_A": {"r²SCAN+rVV10": 3.572, "rev-vdW-DF2": 3.497, "optB86b-vdW": 3.495, "LDA": 3.437}, "upward_force_left_on_the_upper_layer_eV_per_A_per_cell": {"HSE06-D3(BJ)": -0.112}}}, "sliding_between_the_hollows": {"change_in_the_step_from_the_first_to_the_second_mV": {"r²SCAN+rVV10": -67.5, "rev-vdW-DF2": -90.2, "optB86b-vdW": -87.7, "LDA": -106.2, "HSE06-D3(BJ)": -64.0}, "half_the_change_in_polarisation_pC_per_m": {"r²SCAN+rVV10": 0.299, "rev-vdW-DF2": 0.399, "optB86b-vdW": 0.388, "LDA": 0.47, "HSE06-D3(BJ)": 0.283}, "methods_agree_on_that_change's_sign": "yes", "barrier_from_the_lower_hollow_meV_per_cell": {"r²SCAN+rVV10": 41.09, "LDA": 55.77}, "barrier_from_the_lower_hollow_meV_per_A2": {"r²SCAN+rVV10": 3.258, "LDA": 4.528}, "largest_shear_stress_out_of_the_lower_hollow_MPa": {"r²SCAN+rVV10": 733.0, "optB86b-vdW": 873.0, "LDA": 1046.0}}, "lone_wall_between_opposite_domains": {"model": "These are worked out from each method's sliding curve and the layer's stiffness, by the continuum Frenkel–Kontorova model of two flat sheets that share the strain, and not from a cell with a wall in it. A shear wall runs along the slip, and a tensile one across it. The width is the slip over its steepest gradient.", "layer's_C11_and_C12_N_per_m": {"r²SCAN+rVV10": [70.6, 17.3], "rev-vdW-DF2": [62.0, 14.7], "optB86b-vdW": [62.9, 15.0], "LDA": [67.7, 17.0]}, "shear_wall's_energy_eV_per_nm": {"r²SCAN+rVV10": 1.069, "rev-vdW-DF2": 1.095, "optB86b-vdW": 1.097, "LDA": 1.194}, "shear_wall's_width_nm": {"r²SCAN+rVV10": 2.49, "rev-vdW-DF2": 2.15, "optB86b-vdW": 2.17, "LDA": 2.03}, "tensile_wall's_energy_eV_per_nm": {"r²SCAN+rVV10": 1.739, "rev-vdW-DF2": 1.773, "optB86b-vdW": 1.777, "LDA": 1.952}, "tensile_wall's_width_nm": {"r²SCAN+rVV10": 4.05, "rev-vdW-DF2": 3.48, "optB86b-vdW": 3.52, "LDA": 3.32}}, "r²SCAN+rVV10_along_the_long_diagonal": {"shift_from_the_eclipsed_stacking_A": [0.0, 1.101, 2.203, 2.754, 3.304], "energy_meV_per_cell": [208.37, 126.75, 0.0, 22.62, 41.09], "spacing_A": [3.572, 3.228, 2.805, 2.871, 2.934], "potential's_step_mV": [0.0, 15.7, 33.7, 27.8, 0.0]}, "r²SCAN+rVV10_structure_in_the_first_hollow": {"cell_A": [[3.3045, -1.9078, 0.0], [3.3045, 1.9078, 0.0], [0.0, 0.0, 24.0]], "fractional_positions": {"Se": "0.0000 0.0000 0.3108; 0.6667 0.6667 0.4416; 0.0000 0.0000 0.5584; 0.3333 0.3333 0.6891", "Sn": "0.3333 0.3333 0.3761; 0.6667 0.6667 0.6240"}}, "run_times": ["r²SCAN+rVV10 relaxation in VASP, 7 runs (3 to 6 atoms): 65 to 449 s each on 8 vCPUs (AMD EPYC, Intel Xeon).", "r²SCAN+rVV10 relaxation in VASP, 4 runs (6 atoms): 278 to 837 s each on 16 vCPUs (AMD EPYC, Intel Xeon).", "r²SCAN+rVV10 single point and bands in VASP (6 atoms): 93 s on 16 vCPUs (AMD EPYC).", "r²SCAN+rVV10 single points in VASP (6 atoms): 550 s on 8 vCPUs (AMD EPYC).", "rev-vdW-DF2 relaxation in VASP, 9 runs (3 to 6 atoms): 23 to 517 s each on 8 vCPUs (AMD EPYC).", "rev-vdW-DF2 single point and bands in VASP (6 atoms): 98 s on 8 vCPUs (AMD EPYC).", "rev-vdW-DF2 single point and bands with spin–orbit coupling in VASP (6 atoms): 205 s on 16 vCPUs (AMD EPYC).", "rev-vdW-DF2 single points in VASP (6 atoms): 248 s on 8 vCPUs (AMD EPYC).", "optB86b-vdW relaxation in VASP, 9 runs (3 to 6 atoms): 31 to 512 s each on 8 vCPUs (AMD EPYC, Intel Xeon).", "optB86b-vdW single point and bands in VASP (6 atoms): 64 s on 8 vCPUs (AMD EPYC).", "optB86b-vdW single points in VASP (6 atoms): 239 s on 8 vCPUs (AMD EPYC).", "LDA relaxation in VASP, 9 runs (3 to 6 atoms): 14 to 387 s each on 8 vCPUs (AMD EPYC, Intel Xeon).", "LDA single point and bands in VASP (6 atoms): 73 s on 8 vCPUs (Intel Xeon).", "LDA single points in VASP (6 atoms): 195 s on 8 vCPUs (AMD EPYC).", "HSE06-D3(BJ) single point in VASP, 3 runs (6 atoms): 791 to 1,406 s each on 32 vCPUs (AMD EPYC).", "r²SCAN+rVV10 single points with spin in VASP (6 atoms): 428 s on 8 vCPUs (AMD EPYC).", "r²SCAN+rVV10 single points of the layers, together and alone, in VASP (6 atoms): 150 s on 8 vCPUs (AMD EPYC)."]}